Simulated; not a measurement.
{"formula": "FeCo2PtN", "space_group": "P4/mmm", "property": "magnetic moments under pressure", "method": {"name": "r²SCAN, from cells of slightly less and more volume with the shape and atoms relaxed, at 0 K", "program": "dft", "known_error": "In our tests of r²SCAN on three strongly magnetic metals, the net moment's fall with pressure was within 12% of the measured one in two of them, but three times too small in YFe₂, and in 29 crystals whose d ln m/d ln V was 1 or more, another meta-GGA found no magnetic order in half, and typically differed by a factor of two in the rest."}, "notes": ["The values leave out spin–orbit coupling.", "The remaining notes are on the crystal's structure and ground state.", "r²SCAN can give a metal moments that are too large, or that the real one lacks, and can choose the wrong order."], "values": {"log_moment_slope_with_log_volume": 0.32, "hydrostatic_bulk_modulus_GPa": 234}, "structure": {"cell": {"a": 3.764, "c": 3.899}, "sites": [["Fe", "1a", 0, 0, 0], ["Co", "2e", 0, 0.5, 0.5], ["Pt", "1c", 0.5, 0.5, 0], ["N", "1b", 0, 0, 0.5]], "relaxed_in": "r²SCAN", "starting_structure": "a calculated one from the Alexandria database"}, "ground_state": {"method": "r²SCAN", "program": "dft", "energy_above_hull_meV_per_atom": 26, "magnetic_order": "ferromagnetic"}, "notes_on_the_results": {"notes": ["With 2% less and more volume (steps of 0.02 in ln V), and the shape and atoms relaxed, in the same magnetic order, the pressure changes by +4.92 and −4.43 GPa, which is a bulk modulus of 234 GPa. Each 1% of volume changes a by 0.30% and c by 0.41%.", "The integral of the spin density's size, which is 1.45 μB per atom, changes by −0.60% when squeezed and by +0.69% when stretched, so d ln m/d ln V is 0.32. The net moment changes by −0.020 and +0.026 μB per formula unit."]}, "run_times": {"this_property": ["r²SCAN relaxation in a fixed cell, 5 runs (5 atoms, 1,568 k-points, spin-polarised, 1 step): 6 to 12 s each on 16 vCPUs (Intel Xeon), summing to 46 s."]}}